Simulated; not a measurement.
{"material": "amorphous SiO₂/largely crystalline HfO₂ with an oxide layer of 50% Ga and 50% Yb", "family": "dipole layers between amorphous silica and largely crystalline hafnia", "design": {"dopant": "Ga", "codopant": "Yb", "share": 50}, "added_cations_1e14_per_cm2": {"Ga": 3.63, "Yb": 3.63}, "method": "Learned potentials made this structure. NEP89 quenched the two films, and PET-MAD relaxed them, and then, with every mass set to 25 u, melted the middle of the stack at 5000 K, held it at 3200 K for 4.5 ps, cooled it to 1400 K in 9 ps and then to 100 K, and relaxed it. r²SCAN in VASP at 420 eV (PAW, Γ point, dipole correction) then relaxed it for up to 12 steps, towards 0.12 eV/Å. Atoms tagged 0 stayed where the potentials put them, and those tagged 2 moved as one body. A threshold shift is the vacuum step of a blank, which is the same stack with a layer of HfO₂, less this stack's. The learned potential is poor for open 4f shells, so it melted Lu in place of Yb, and only the DFT relaxation tells the two apart. There Yb is trivalent, with its 4f electrons held in the core, so their levels are left out of the gap. Our DFT code has no PAW file of Eu, Gd or Yb with 4f in the core, so VASP calculated these cells. The undoped ones are our DFT code's.", "check_against_measurements": "This method missed its check: for six elements, differences between mean shifts were 0.32 V off, where 0.25 was allowed and predicting no change gives 0.44. That supports a large change's direction, and not its size. The other quantities are unchecked. No measured shift was compared for Ga. No measured shift was compared for Yb.", "limits": "There is no silicon channel, gate metal or fixed charge, and the layer was put at the interface by hand. The potentials have no explicit long-range electrostatics. PET-MAD's energies favour large dipoles more than r²SCAN's do, so it probably exaggerates differences between layers. The slab's free faces can set its gap. The melt's height is fixed by an assumed volume for each oxide, which the added thickness mostly repeats.", "note": "This is one small glass. Its step scatters from glass to glass by 0.6 to 1.2 V, depending on the layer, so only the mean of many is a prediction. A state's shares are of its weight inside VASP's PAW spheres, and another division would give other shares.", "zero_of_the_shifts": "The blank only adds HfO₂ to HfO₂, which should shift nothing, yet its vacuum step lies 0.26 ± 0.05 V from that of the stack with no layer, for an unknown cause. So the zero of these shifts is unsure by about that much, and those from the blank were mostly more negative than the measured ones.", "threshold_shift_of_all_cells_V": {"mean": 0.029, "standard_error": 0.077, "cells": 128, "mean_from_the_stack_with_no_layer": 0.294}, "r2SCAN": {"vacuum_step_hafnia_less_silica_eV": -2.736, "slab_gap_eV": 3.29, "highest_filled_state_shares": {"Si": 0.01, "O": 0.95, "Hf": 0.0, "Ga": 0.0, "Yb": 0.04}, "lowest_empty_state_shares": {"Si": 0.0, "O": 0.13, "Hf": 0.86, "Ga": 0.0, "Yb": 0.0}, "threshold_shift_V": 0.762, "largest_force_left_eV_per_angstrom": 0.123, "dopants": {"Ga": {"effective_coordination_number": 4.05, "oxygen_bond_angstrom": 1.864, "share_of_its_oxygens_on_Si": 0.33, "share_of_its_oxygens_on_Hf": 0.67}, "Yb": {"effective_coordination_number": 5.34, "oxygen_bond_angstrom": 2.194, "share_of_its_oxygens_on_Si": 0.54, "share_of_its_oxygens_on_Hf": 0.62}}, "Si_O_Si_bridges": 39, "oxygens_on_one_Si": 18, "O_O_bonds": 0}, "structure_from_the_learned_potentials": {"cell_angstrom": [10.5, 10.5, 29.0], "elements": "Si Si O O O Si O Si Si O O Si O O Si O O O O O O Si O O Si Si Si Si O O O Si O O O O Si O Si O O O O O Si O O O Si O O Si O Si O O Si O O O Si O Si O O O O O Si O Si O O O O Hf O Hf O Hf O O Hf O Hf Hf O O Hf O O O Hf O Hf O Hf O O O Hf O Hf O Hf Hf O Hf O O O O O O O O O O O O Hf O O O O Hf Hf O O Hf O O O Hf Hf Hf O Hf O O Hf O O O O Ga O Yb Ga Ga O Yb Ga O O O Yb O O O Yb O O O", "tags": "01101100010001111011011010111101100111011111110010010011101000001100010021211111222212222112121221111122111221211121212122121212122221222111221111111111111111111111", "positions_angstrom": [[5.265, 9.789, 6.29], [7.538, 5.751, 9.315], [7.692, 7.065, 12.455], [4.364, 3.748, 6.695], [8.548, 5.205, 10.439], [7.731, 6.249, 13.824], [2.082, 4.79, 7.346], [4.171, 7.804, 8.304], [0.012, 1.104, 7.017], [3.62, 9.717, 11.997], [4.382, 6.175, 8.023], [0.307, 8.926, 6.026], [2.952, 1.602, 7.5], [8.306, 9.814, 15.725], [8.782, 9.395, 10.97], [4.111, 2.525, 14.344], [9.181, 9.373, 12.558], [5.263, 8.869, 7.668], [4.261, 1.88, 11.967], [9.244, 0.36, 10.483], [6.665, 4.502, 8.816], [3.757, 8.186, 11.444], [1.808, 2.933, 9.229], [0.81, 10.486, 6.129], [0.135, 1.791, 15.726], [8.231, 9.89, 6.262], [2.123, 7.233, 15.8], [6.614, 7.676, 11.4], [2.58, 4.089, 12.994], [6.296, 5.534, 14.074], [0.596, 0.721, 8.515], [8.674, 1.819, 10.871], [0.475, 5.296, 11.368], [3.448, 6.298, 5.654], [4.139, 8.991, 5.364], [7.15, 9.168, 11.028], [3.155, 0.68, 11.607], [7.954, 1.631, 12.367], [2.056, 1.378, 8.833], [2.543, 7.301, 11.872], [9.333, 8.316, 9.873], [2.283, 6.843, 19.425], [6.556, 6.816, 10.045], [2.078, 1.385, 12.648], [10.006, 4.493, 10.428], [10.265, 0.893, 14.442], [1.498, 8.148, 5.234], [10.365, 4.466, 8.822], [9.34, 4.274, 15.075], [6.758, 9.815, 5.604], [2.825, 8.132, 7.445], [6.346, 3.147, 9.653], [8.307, 6.558, 8.115], [2.994, 7.885, 5.837], [3.98, 8.181, 9.838], [2.757, 0.61, 10.049], [3.117, 2.618, 13.042], [8.932, 0.849, 6.654], [5.296, 6.665, 19.414], [9.318, 9.075, 5.336], [3.603, 5.219, 6.915], [0.397, 2.699, 6.907], [4.455, 2.186, 7.302], [5.073, 0.924, 6.465], [6.058, 3.526, 11.187], [9.813, 2.948, 10.971], [5.297, 2.321, 8.701], [10.45, 8.149, 7.444], [1.056, 3.74, 8.015], [5.169, 7.682, 12.096], [9.045, 8.014, 8.273], [8.076, 9.159, 7.695], [2.089, 5.64, 23.706], [8.002, 3.415, 15.075], [9.085, 5.64, 23.702], [7.186, 2.096, 16.366], [10.464, 6.088, 19.058], [3.842, 8.007, 19.803], [2.094, 9.179, 20.136], [7.33, 2.265, 19.838], [9.078, 2.831, 23.762], [2.084, 0.39, 23.712], [0.336, 1.682, 23.34], [0.34, 0.428, 21.756], [8.548, 0.207, 13.876], [9.092, 9.519, 22.242], [9.09, 0.392, 23.714], [0.335, 3.155, 21.954], [3.837, 6.93, 23.338], [0.385, 3.533, 18.303], [3.982, 1.304, 17.8], [5.587, 8.08, 23.765], [7.141, 7.691, 19.633], [5.582, 0.39, 23.698], [2.296, 10.394, 17.762], [7.345, 0.423, 21.756], [2.088, 4.268, 22.235], [5.235, 6.002, 16.685], [2.176, 8.678, 16.553], [2.081, 3.826, 20.228], [9.157, 4.733, 18.434], [5.461, 1.407, 19.97], [9.082, 4.266, 22.236], [7.323, 5.676, 21.756], [0.394, 8.132, 19.364], [5.765, 4.913, 18.149], [0.183, 3.356, 15.15], [5.58, 4.27, 22.239], [2.089, 2.832, 23.763], [1.989, 5.96, 16.827], [2.087, 8.082, 23.764], [2.074, 1.4, 19.422], [5.563, 8.397, 15.064], [7.524, 3.436, 18.15], [7.342, 8.401, 21.953], [9.099, 1.257, 19.597], [5.582, 5.638, 23.717], [3.213, 6.774, 14.677], [3.825, 0.421, 21.751], [0.471, 10.033, 18.432], [5.588, 9.512, 22.235], [5.58, 2.83, 23.763], [6.962, 0.833, 18.034], [3.838, 8.397, 21.945], [9.057, 3.734, 20.211], [3.832, 1.681, 23.332], [1.796, 5.114, 18.595], [3.834, 3.144, 21.937], [5.705, 9.165, 20.152], [7.336, 6.93, 23.34], [0.34, 8.401, 21.943], [0.342, 5.678, 21.751], [7.33, 3.15, 21.944], [0.322, 2.247, 19.914], [0.34, 6.934, 23.334], [2.089, 9.518, 22.237], [3.841, 5.674, 21.754], [3.784, 2.566, 19.693], [5.612, 3.869, 20.049], [4.032, 9.332, 18.286], [7.333, 1.684, 23.334], [9.092, 8.08, 23.766], [9.102, 5.295, 13.819], [7.582, 5.983, 18.635], [7.086, 8.672, 17.908], [7.007, 8.542, 16.034], [5.598, 3.256, 16.646], [8.908, 10.138, 17.868], [5.403, 0.022, 18.687], [5.027, 6.662, 14.992], [0.726, 7.086, 14.884], [1.581, 5.916, 12.937], [9.772, 7.098, 16.002], [8.121, 7.219, 15.137], [7.647, 2.169, 9.686], [3.623, 4.036, 18.216], [3.571, 2.804, 16.355], [1.618, 1.426, 16.38], [9.018, 8.7, 20.011], [9.857, 8.059, 17.505], [6.141, 2.733, 13.098], [9.449, 5.237, 16.414], [9.356, 1.625, 16.751], [6.786, 1.18, 14.638]]}, "structure_after_r2SCAN": {"cell_angstrom": [10.5, 10.5, 29.0], "elements": "Si Si O O O Si O Si Si O O Si O O Si O O O O O O Si O O Si Si Si Si O O O Si O O O O Si O Si O O O O O Si O O O Si O O Si O Si O O Si O O O Si O Si O O O O O Si O Si O O O O Hf O Hf O Hf O O Hf O Hf Hf O O Hf O O O Hf O Hf O Hf O O O Hf O Hf O Hf Hf O Hf O O O O O O O O O O O O Hf O O O O Hf Hf O O Hf O O O Hf Hf Hf O Hf O O Hf O O O O Ga O Yb Ga Ga O Yb Ga O O O Yb O O O Yb O O O", "tags": "01101100010001111011011010111101100111011111110010010011101000001100010021211111222212222112121221111122111221211121212122121212122221222111221111111111111111111111", "positions_angstrom": [[5.265, 9.789, 6.29], [7.546, 5.742, 9.3], [7.605, 6.86, 12.478], [4.364, 3.748, 6.695], [8.531, 5.169, 10.437], [7.685, 5.886, 13.728], [2.082, 4.79, 7.346], [4.171, 7.804, 8.304], [0.012, 1.104, 7.017], [3.742, 9.721, 11.994], [4.382, 6.175, 8.023], [0.307, 8.926, 6.026], [2.952, 1.602, 7.5], [8.106, 9.591, 15.626], [8.775, 9.29, 10.956], [4.057, 2.58, 14.264], [9.213, 9.173, 12.52], [5.263, 8.869, 7.668], [4.332, 1.844, 11.896], [9.205, 0.263, 10.473], [6.665, 4.502, 8.816], [3.754, 8.184, 11.44], [1.808, 2.931, 9.235], [0.81, 10.486, 6.129], [0.093, 1.358, 15.661], [8.231, 9.89, 6.262], [2.058, 6.721, 15.787], [6.575, 7.569, 11.425], [2.741, 4.114, 12.648], [6.275, 5.09, 13.934], [0.596, 0.721, 8.515], [8.67, 1.741, 10.844], [0.428, 5.233, 11.368], [3.448, 6.298, 5.654], [4.139, 8.991, 5.364], [7.139, 9.077, 11.136], [3.215, 0.649, 11.562], [7.985, 1.523, 12.358], [2.056, 1.378, 8.833], [2.454, 7.434, 11.883], [9.322, 8.231, 9.873], [2.236, 6.291, 19.319], [6.548, 6.792, 10.031], [2.131, 1.388, 12.585], [9.977, 4.436, 10.41], [10.187, 0.5, 14.366], [1.498, 8.148, 5.234], [10.365, 4.466, 8.822], [9.294, 3.835, 14.965], [6.758, 9.815, 5.604], [2.825, 8.132, 7.445], [6.364, 3.131, 9.636], [8.307, 6.558, 8.115], [2.994, 7.885, 5.837], [3.986, 8.168, 9.841], [2.77, 0.578, 10.026], [3.178, 2.639, 12.884], [8.932, 0.849, 6.654], [5.248, 6.135, 19.256], [9.318, 9.075, 5.336], [3.603, 5.219, 6.915], [0.397, 2.699, 6.907], [4.455, 2.186, 7.302], [5.073, 0.924, 6.465], [6.122, 3.491, 11.19], [9.798, 2.884, 10.942], [5.297, 2.321, 8.701], [10.45, 8.149, 7.444], [1.056, 3.74, 8.015], [5.117, 7.556, 12.096], [9.045, 8.014, 8.273], [8.076, 9.159, 7.695], [2.03, 5.001, 23.554], [7.97, 2.947, 15.006], [9.026, 5.001, 23.55], [7.137, 1.572, 16.235], [10.406, 5.598, 18.89], [3.792, 7.461, 19.635], [2.051, 8.638, 19.963], [7.257, 1.745, 19.682], [9.019, 2.192, 23.61], [2.025, -0.25, 23.56], [0.277, 1.042, 23.188], [0.281, -0.211, 21.604], [8.44, -0.022, 13.742], [9.032, 8.88, 22.09], [9.03, -0.248, 23.561], [0.276, 2.515, 21.801], [3.778, 6.291, 23.186], [0.326, 3.025, 18.194], [3.908, 0.789, 17.726], [5.527, 7.441, 23.613], [7.097, 7.182, 19.459], [5.523, -0.25, 23.546], [2.239, 9.897, 17.729], [7.285, -0.216, 21.604], [2.029, 3.628, 22.082], [5.219, 5.421, 16.543], [2.051, 8.099, 16.653], [2.028, 3.263, 20.089], [9.105, 4.216, 18.316], [5.398, 0.869, 19.889], [9.023, 3.626, 22.084], [7.264, 5.037, 21.604], [0.334, 7.62, 19.188], [5.74, 4.377, 18.031], [0.147, 2.929, 15.081], [5.521, 3.631, 22.086], [2.03, 2.193, 23.61], [1.939, 5.379, 16.718], [2.028, 7.443, 23.612], [2.026, 0.866, 19.347], [5.454, 7.947, 15.002], [7.495, 2.938, 18.018], [7.282, 7.761, 21.801], [9.016, 0.735, 19.498], [5.523, 4.999, 23.564], [3.162, 6.386, 14.643], [3.766, -0.218, 21.598], [0.394, 9.588, 18.358], [5.528, 8.872, 22.083], [5.52, 2.191, 23.61], [6.906, 0.36, 17.952], [3.779, 7.757, 21.793], [9.007, 3.193, 20.072], [3.773, 1.042, 23.18], [1.738, 4.583, 18.502], [3.775, 2.505, 21.785], [5.637, 8.602, 20.025], [7.277, 6.29, 23.188], [0.281, 7.761, 21.791], [0.282, 5.038, 21.599], [7.27, 2.511, 21.791], [0.248, 1.695, 19.755], [0.28, 6.295, 23.182], [2.029, 8.879, 22.084], [3.782, 5.034, 21.602], [3.734, 2.027, 19.552], [5.557, 3.311, 19.903], [3.988, 8.815, 18.161], [7.273, 1.044, 23.182], [9.033, 7.441, 23.613], [9.013, 4.88, 13.732], [7.539, 5.47, 18.523], [7.039, 8.213, 17.784], [6.94, 8.184, 15.892], [5.546, 2.675, 16.619], [8.858, 9.694, 17.766], [5.348, -0.496, 18.578], [4.98, 6.195, 14.909], [0.677, 6.655, 14.844], [1.64, 5.864, 12.825], [9.701, 6.624, 15.923], [8.055, 6.822, 15.072], [7.645, 2.12, 9.668], [3.555, 3.518, 18.101], [3.521, 2.329, 16.253], [1.563, 0.942, 16.312], [8.968, 8.151, 19.894], [9.757, 7.64, 17.391], [6.184, 2.695, 13.087], [9.379, 4.779, 16.32], [9.33, 1.178, 16.704], [6.614, 0.876, 14.468]]}, "run_times": ["melt and quench of 2 cells with the learned potential PET-MAD, 64 runs (164 atoms): 2,583 to 5,877 s each on 4 vCPUs (AMD EPYC, Intel Xeon).", "r²SCAN relaxation in VASP, 128 runs (164 atoms): 961 to 6,635 s each on 16 vCPUs (AMD EPYC, Intel Xeon).", "HSE06 single point in VASP, 4 runs (164 atoms): 1,147 to 1,885 s each on 16 vCPUs (AMD EPYC, Intel Xeon)."]}